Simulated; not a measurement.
{"material": "Ag(001) on N-ended Ta₂N(11−21) (ε-Fe₂N structure)", "family": "metal films on conducting carbides and nitrides", "design": {"metal": "Ag(001)", "substrate": "Ta2N(11-21):N"}, "interface": "Ag(001) on N-ended Ta₂N(11−21) (ε-Fe₂N structure)", "metal_structure": "fcc", "model": "A clean film on a clean face, at 0 K. It is strained to a common cell with at least six of its atoms to a layer, and never to a smaller one or a multiple of that, even where the two lattices match, so it usually meets the face at many different sites. The work of adhesion is the work to part them, or twice the metal's surface energy if that is less. The contact angle follows from it by the Young–Dupré equation.", "method": "r²SCAN+rVV10 with PAW at 450 eV, in the DFT code. The learned potential PET-MAD searched for the face's reconstruction and the film's placing, and DFT relaxed the lowest that it found, with the ceramic's lower half held and the film's outer layers rigid. There is no dipole correction. Each material's crystal and surface energy, and an insulator's band edges, were calculated once beforehand, and aren't among this design's timed runs.", "check_against_measurements": {"summary": "The work of adhesion was compared with published wetting, mostly read at second hand (Samsonov 1980, Xiao 1996, Nicholas 1998, Frage 2002, and others). Nearly all is of liquid drops, whose works were divided by 0.78, the median ratio of the liquids' measured tensions to the calculated surface energies. Only six pairs on these crystals were scored, too few for a verdict. Changes between Ag, Cu, Co and Ni on TiN were 0.89 J/m² off, against 1.68 for predicting none. The one change of substrate was 2.7 J/m² off, against a single doubtful angle for Co on ZrN, so the least change is supported only for a change of metal. On TiN and TiC, Ag, Cu, Co and Sn came out 0.5 to 1.2 J/m² too high. Pairs that reacted in the laboratory or were disputed were left out, though some are allowed here, such as Co on TiC. The angle was not scored, and the height is unchecked. Those six are all on the rock salt structure. Two that were found later, Cu on Mo₂C and Ag on Ti₂SnC, were missed by 0.1 and 0.2 J/m². The second was calculated to wet fully, so its value is just twice silver's surface energy. The other structures are unchecked, as are films of Sb, Bi and compounds.", "properties": {"work of adhesion": {"bar": "missed, with an error in a change of 1.30 J/m² where at most 0.45 was allowed, on 4 independent changes where 8 were needed", "least_change_taken_as_resolved": "1.5 J/m²"}}}, "warnings": ["This face's ending names its highest atoms, or an ionic crystal's highest cation, which needn't make up its whole outer plane."], "work_of_adhesion_J_per_m2": 1.58, "work_to_part_J_per_m2": 1.58, "work_to_part_before_sides_relax_J_per_m2": 1.79, "work_to_part_by_PET_MAD_J_per_m2": 1.17, "given_back_as_sides_relax_J_per_m2": {"film": 0.05, "ceramic": 0.16}, "contact_angle_degrees": 77, "metal_surface_energy_J_per_m2": 1.29, "ceramic_surface_energy_mean_of_both_faces_J_per_m2": 2.89, "first_layer_above_highest_ceramic_atom_angstrom": 1.78, "first_layer_to_nearest_ceramic_atom": {"Ag–Ta": {"least_angstrom": 2.98, "mean_angstrom": 3.06, "film_atoms": 12, "film_atoms_near_the_least": 12, "near_means_within_angstrom": 0.35}, "Ag–N": {"least_angstrom": 2.17, "mean_angstrom": 2.59, "film_atoms": 12, "film_atoms_near_the_least": 4, "near_means_within_angstrom": 0.35}}, "in_the_top_angstrom_of_a_cell_of_the_bare_face": "4 N and 3 Ta", "area_angstrom2": 102.1, "film_principal_strains": [0.0576, -0.0312], "angle_as_laid_between_film_shortest_in_plane_bond_and_face_shortest_repeat_degrees": 39.3, "k_mesh": [3, 2, 1], "crystals": ["Ta₂N is indexed in P-31m, with a = 5.279 Å, c = 4.921 Å, as DFT relaxed it. It started from the Materials Project's entry mp-1079438, which PET-MAD relaxed first."], "structure_relaxed_by_PET_MAD": {"cell_angstrom": [[-5.792, 7.075, 0.0], [-8.641, -7.075, 0.0], [0.0, 0.0, 27.055]], "elements": ["Ta", "Ta", "Ta", "Ta", "Ta", "Ta", "N", "N", "Ta", "Ta", "Ta", "Ta", "Ta", "Ta", "N", "N", "N", "N", "Ta", "Ta", "Ta", "Ta", "Ta", "Ta", "N", "N", "Ta", "Ta", "Ta", "Ta", "Ta", "Ta", "N", "N", "N", "N", "Ta", "Ta", "Ta", "Ta", "Ta", "Ta", "N", "N", "Ta", "Ta", "Ta", "Ta", "Ta", "Ta", "N", "N", "N", "N", "Ta", "Ta", "Ta", "Ta", "Ta", "Ta", "N", "N", "Ta", "Ta", "Ta", "Ta", "Ta", "Ta", "N", "N", "N", "N", "Ag", "Ag", "Ag", "Ag", "Ag", "Ag", "Ag", "Ag", "Ag", "Ag", "Ag", "Ag", "Ag", "Ag", "Ag", "Ag", "Ag", "Ag", "Ag", "Ag", "Ag", "Ag", "Ag", "Ag", "Ag", "Ag", "Ag", "Ag", "Ag", "Ag", "Ag", "Ag", "Ag", "Ag", "Ag", "Ag", "Ag", "Ag", "Ag", "Ag", "Ag", "Ag", "Ag", "Ag", "Ag", "Ag", "Ag", "Ag"], "positions_angstrom": [[-10.752, -2.985, 5.674], [-9.327, 4.09, 5.674], [-12.839, -0.51, 5.656], [-5.622, -0.51, 5.656], [-8.921, -5.29, 5.663], [-7.496, 1.785, 5.663], [-5.354, 1.575, 5.519], [-6.779, -5.5, 5.519], [-5.172, 3.654, 5.948], [-6.596, -3.421, 5.948], [-3.223, 1.327, 5.938], [-10.44, 1.327, 5.938], [-8.438, -1.02, 5.875], [-7.014, 6.055, 5.875], [-8.677, -3.132, 5.5], [-7.253, 3.943, 5.5], [-12.303, -2.165, 6.831], [-5.086, -2.165, 6.831], [-5.487, 1.43, 7.822], [-6.912, -5.645, 7.822], [-8.816, -3.296, 7.852], [-7.391, 3.779, 7.852], [-10.763, -0.922, 7.803], [-3.546, -0.922, 7.803], [-8.65, -1.154, 7.96], [-1.434, -1.154, 7.96], [-1.248, 0.986, 8.215], [-8.465, 0.986, 8.215], [-5.119, 5.686, 8.199], [-6.543, -1.389, 8.199], [-3.157, 3.332, 8.212], [-4.582, -3.743, 8.212], [-12.25, -0.181, 9.187], [-5.033, -0.181, 9.187], [-8.388, -4.898, 9.187], [-6.963, 2.177, 9.187], [-8.784, -1.286, 10.151], [-1.575, -1.29, 10.151], [-3.57, 1.083, 10.172], [-10.79, 1.085, 10.176], [-5.503, 3.393, 10.187], [-6.934, -3.684, 10.191], [-3.375, 3.181, 10.392], [-4.803, -3.889, 10.391], [-11.765, -1.798, 10.506], [-4.564, -1.791, 10.512], [-9.88, -4.209, 10.614], [-8.459, 2.886, 10.614], [-6.542, 0.536, 10.511], [-13.751, 0.526, 10.515], [-8.226, -2.88, 13.62], [-6.81, 4.214, 13.625], [-10.23, -0.502, 11.493], [-3.027, -0.491, 11.491], [-3.554, 2.976, 12.554], [-10.765, 2.989, 12.55], [-5.474, 5.338, 12.623], [-6.913, -1.717, 12.622], [-1.495, 0.633, 12.51], [-8.728, 0.638, 12.512], [-6.631, 0.391, 12.697], [-13.833, 0.364, 12.7], [-6.382, 2.49, 12.757], [-7.773, -4.618, 12.771], [-4.552, 0.144, 12.877], [-11.743, 0.106, 12.886], [-9.876, -2.228, 12.761], [-8.475, 4.881, 12.766], [-3.049, 1.356, 13.592], [-10.27, 1.361, 13.603], [-12.036, -2.007, 12.74], [-4.839, -1.987, 12.743], [-19.481, -1.569, 15.413], [-17.439, 0.28, 15.536], [-15.528, 2.372, 15.264], [-21.774, -3.119, 15.596], [-17.573, -3.971, 15.268], [-15.606, -1.881, 15.573], [-13.59, 0.016, 15.419], [-20.057, -5.35, 15.477], [-21.414, 0.812, 15.359], [-19.36, 2.716, 15.37], [-17.403, 4.732, 15.357], [-23.781, -0.69, 15.322], [-21.703, -1.049, 17.463], [-19.506, 0.67, 17.45], [-17.404, 2.53, 17.448], [-15.309, 4.337, 17.422], [-19.735, -3.458, 17.5], [-17.587, -1.724, 17.503], [-15.486, 0.168, 17.506], [-13.371, 1.939, 17.492], [-17.815, -5.815, 17.438], [-15.638, -4.093, 17.429], [-13.528, -2.23, 17.45], [-11.411, -0.405, 17.414], [-19.664, -1.349, 19.517], [-17.503, 0.42, 19.517], [-15.343, 2.189, 19.517], [-21.824, -3.117, 19.517], [-17.733, -3.707, 19.517], [-15.573, -1.938, 19.517], [-13.412, -0.17, 19.517], [-19.893, -5.476, 19.517], [-21.594, 1.01, 19.517], [-19.434, 2.778, 19.517], [-17.274, 4.547, 19.517], [-23.755, -0.759, 19.517], [-21.709, -1.054, 21.555], [-19.549, 0.715, 21.555], [-17.389, 2.483, 21.555], [-15.228, 4.252, 21.555], [-19.778, -3.412, 21.555], [-17.618, -1.644, 21.555], [-15.458, 0.125, 21.555], [-13.298, 1.894, 21.555], [-17.848, -5.77, 21.555], [-15.687, -4.002, 21.555], [-13.527, -2.233, 21.555], [-11.367, -0.464, 21.555]]}, "structure_relaxed_by_DFT": {"cell_angstrom": [[-5.792, 7.075, 0.0], [-8.641, -7.075, 0.0], [0.0, 0.0, 27.055]], "elements": ["Ta", "Ta", "Ta", "Ta", "Ta", "Ta", "N", "N", "Ta", "Ta", "Ta", "Ta", "Ta", "Ta", "N", "N", "N", "N", "Ta", "Ta", "Ta", "Ta", "Ta", "Ta", "N", "N", "Ta", "Ta", "Ta", "Ta", "Ta", "Ta", "N", "N", "N", "N", "Ta", "Ta", "Ta", "Ta", "Ta", "Ta", "N", "N", "Ta", "Ta", "Ta", "Ta", "Ta", "Ta", "N", "N", "N", "N", "Ta", "Ta", "Ta", "Ta", "Ta", "Ta", "N", "N", "Ta", "Ta", "Ta", "Ta", "Ta", "Ta", "N", "N", "N", "N", "Ag", "Ag", "Ag", "Ag", "Ag", "Ag", "Ag", "Ag", "Ag", "Ag", "Ag", "Ag", "Ag", "Ag", "Ag", "Ag", "Ag", "Ag", "Ag", "Ag", "Ag", "Ag", "Ag", "Ag", "Ag", "Ag", "Ag", "Ag", "Ag", "Ag", "Ag", "Ag", "Ag", "Ag", "Ag", "Ag", "Ag", "Ag", "Ag", "Ag", "Ag", "Ag", "Ag", "Ag", "Ag", "Ag", "Ag", "Ag"], "positions_angstrom": [[-10.752, -2.985, 5.674], [-9.327, 4.09, 5.674], [-12.839, -0.51, 5.656], [-5.622, -0.51, 5.656], [-8.921, -5.29, 5.663], [-7.496, 1.785, 5.663], [-5.354, 1.575, 5.519], [-6.779, -5.5, 5.519], [-5.172, 3.654, 5.948], [-6.596, -3.421, 5.948], [-3.223, 1.327, 5.938], [-10.44, 1.327, 5.938], [-8.438, -1.02, 5.875], [-7.014, 6.055, 5.875], [-8.677, -3.132, 5.5], [-7.253, 3.943, 5.5], [-12.303, -2.165, 6.831], [-5.086, -2.165, 6.831], [-5.487, 1.43, 7.822], [-6.912, -5.645, 7.822], [-8.816, -3.296, 7.852], [-7.391, 3.779, 7.852], [-10.763, -0.922, 7.803], [-3.546, -0.922, 7.803], [-8.65, -1.154, 7.96], [-1.434, -1.154, 7.96], [-1.248, 0.986, 8.215], [-8.465, 0.986, 8.215], [-5.119, 5.686, 8.199], [-6.543, -1.389, 8.199], [-3.157, 3.332, 8.212], [-4.582, -3.743, 8.212], [-12.25, -0.181, 9.187], [-5.033, -0.181, 9.187], [-8.388, -4.898, 9.187], [-6.963, 2.177, 9.187], [-8.798, -1.295, 10.134], [-1.588, -1.296, 10.135], [-3.547, 1.072, 10.148], [-10.77, 1.074, 10.165], [-5.493, 3.397, 10.172], [-6.917, -3.681, 10.182], [-3.378, 3.185, 10.419], [-4.803, -3.889, 10.414], [-11.769, -1.786, 10.511], [-4.565, -1.78, 10.519], [-9.888, -4.19, 10.577], [-8.466, 2.904, 10.571], [-6.536, 0.549, 10.518], [-13.746, 0.543, 10.525], [-8.196, -2.827, 13.566], [-6.786, 4.268, 13.571], [-10.231, -0.496, 11.477], [-3.032, -0.479, 11.469], [-3.555, 3.01, 12.563], [-10.729, 3.002, 12.568], [-5.469, 5.397, 12.634], [-6.885, -1.683, 12.626], [-1.533, 0.68, 12.489], [-8.754, 0.653, 12.493], [-6.645, 0.398, 12.689], [-13.847, 0.392, 12.691], [-6.439, 2.52, 12.729], [-7.827, -4.585, 12.735], [-4.576, 0.174, 12.848], [-11.766, 0.137, 12.866], [-9.859, -2.227, 12.728], [-8.455, 4.881, 12.722], [-3.076, 1.365, 13.559], [-10.284, 1.351, 13.58], [-12.038, -1.965, 12.696], [-4.818, -1.949, 12.693], [-19.656, -1.352, 15.372], [-17.419, 0.255, 15.444], [-15.383, 2.226, 15.238], [-21.76, -3.118, 15.53], [-17.746, -3.729, 15.26], [-15.601, -1.874, 15.525], [-13.45, -0.163, 15.37], [-20.079, -5.351, 15.422], [-21.56, 0.998, 15.296], [-19.365, 2.718, 15.293], [-17.28, 4.585, 15.278], [-23.809, -0.658, 15.248], [-21.753, -0.994, 17.342], [-19.542, 0.722, 17.341], [-17.38, 2.506, 17.326], [-15.28, 4.309, 17.323], [-19.755, -3.413, 17.388], [-17.628, -1.681, 17.389], [-15.461, 0.16, 17.384], [-13.354, 1.909, 17.381], [-17.843, -5.763, 17.317], [-15.665, -4.055, 17.332], [-13.492, -2.273, 17.34], [-11.368, -0.454, 17.321], [-19.67, -1.345, 19.351], [-17.51, 0.423, 19.351], [-15.35, 2.192, 19.351], [-21.831, -3.114, 19.351], [-17.74, -3.704, 19.351], [-15.579, -1.935, 19.351], [-13.419, -0.166, 19.351], [-19.9, -5.472, 19.351], [-21.601, 1.013, 19.351], [-19.441, 2.782, 19.351], [-17.28, 4.55, 19.351], [-23.761, -0.756, 19.351], [-21.716, -1.05, 21.389], [-19.556, 0.718, 21.389], [-17.395, 2.487, 21.389], [-15.235, 4.256, 21.389], [-19.785, -3.409, 21.389], [-17.625, -1.64, 21.389], [-15.464, 0.129, 21.389], [-13.304, 1.897, 21.389], [-17.854, -5.767, 21.389], [-15.694, -3.998, 21.389], [-13.534, -2.23, 21.389], [-11.374, -0.461, 21.389]]}, "run_times": ["search of a film's placings with PET-MAD (120 atoms): 56 s on 16 vCPUs (Intel Xeon).", "r²SCAN+rVV10 relaxation of a slab, 5 runs (48 to 120 atoms): 74 to 342 s each on 16 vCPUs (AMD EPYC)."]}